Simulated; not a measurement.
{"formula": "Cs2CrCl4F2", "space_group": "C2/m", "property": "relaxed structure and formation energy", "method": {"name": "r²SCAN+U+rVV10 (U = 1 eV on Cr)", "program": "dft", "known_error": "On oxides and halides with a U in our tests, it missed measured formation enthalpies by 0.03 eV per atom and volumes by 2% on average. Its competing phases and elements may have used any of our builds. Put on one zero, their energies agreed within 0.13 meV per atom in nine of ten, but about one magnetic run in fifty ended in another state."}, "notes": ["A learned potential took the relaxation's first steps, and DFT finished it. No distortion of lower symmetry was looked for, except any that an order of spins or orbitals brings, so the crystal may be unstable against one.", "The hull is built from a list of measured and predicted phases of these elements, in the same method. Most of those were relaxed by a learned potential and then loosely by DFT, which in a few left the potential's cell as it was.", "The energies of the metals with a U, and of O₂, F₂ and Cl₂, each have a shift that is fitted to measured formation enthalpies.", "In our tests on fluorides of Cr and Co, the method favoured the metal's higher valence by about 0.2 eV per metal atom, which bears on the energy above the hull.", "The formation energy is relative to bcc Cs, Cr's fitted energy, Cl₂'s fitted energy and F₂'s fitted energy.", "Our list of phases has no other structure of this formula, so none was compared.", "In our tests on five chlorides and bromides, the gap in r²SCAN with a U was up to 1.5 eV too narrow. We have tested no fluoride, whose gap may be several eV too narrow.", "r²SCAN+U+rVV10 can choose the wrong magnetic order, or give one to a crystal that really has none."], "caution": "Some of these results are doubtful; see the notes after them.", "structure": {"cell": {"a": 11.605, "b": 6.987, "c": 5.718, "beta": 100.99}, "sites": [["Cs", "4i", 0.3302, 0, 0.6643], ["Cr", "2a", 0, 0, 0], ["Cl", "8j", 0.09, 0.2351, 0.8129], ["F", "4i", 0.1237, 0, 0.2431]], "relaxed_in": "r²SCAN+U+rVV10 (U = 1 eV on Cr)", "before_relaxation": {"source": "a calculated one from the Alexandria database", "space_group": "C2/m", "cell": {"a": 11.914, "b": 7.254, "c": 5.977, "beta": 101.35}, "sites": [["Cs", "4i", 0.3287, 0, 0.6769], ["Cr", "2a", 0, 0, 0], ["Cl", "8j", 0.0872, 0.2302, 0.8173], ["F", "4i", 0.1245, 0, 0.2367]]}}, "values": {"formation_energy_eV_per_atom": -2.097, "energy_above_hull_meV_per_atom": 84, "band_gap_eV": 0.59, "gap_is_direct": false, "least_direct_gap_eV": 0.64, "density_g_per_cm3": 3.63, "volume_Å3_per_atom": 25.28, "magnetic_order": "ferromagnetic", "kind_of_order_is_decided_in_this_method": false, "net_moment_μB_per_formula_unit": 2.0, "dimensions_of_bonding": 3, "is_polar": false, "nearest_neighbours_Å": {"Cr–F": 1.8, "Cr–Cl": 2.32, "Cs–F": 3.06}, "neighbours": {"Cs": "3 F (1 at 3.06 and 2 at 3.56 Å) and 8 Cl at 3.48 to 3.56 Å", "Cr": "2 F at 1.80 Å (180° apart) and 4 Cl at 2.32 Å [CrF₂Cl₄ octahedron]", "Cl": "1 Cr at 2.32 Å and 4 Cs at 3.48 to 3.56 Å", "F": "1 Cr at 1.80 Å and 3 Cs (1 at 3.06 and 2 at 3.56 Å)"}, "lowest_mixture_of_other_formulas": [{"formula": "Cs3Cr2Cl9", "space_group": "P6_3/mmc", "share_of_atoms": 0.389, "formation_energy_eV_per_atom": -1.889, "structure_is_from": "the Materials Project"}, {"formula": "CsCrF4", "space_group": "P-62m", "share_of_atoms": 0.333, "formation_energy_eV_per_atom": -3.128, "structure_is_from": "the Materials Project"}, {"formula": "CsCl3", "space_group": "Pnma", "share_of_atoms": 0.222, "formation_energy_eV_per_atom": -1.248, "structure_is_by_analogy": true}, {"formula": "CsCl", "space_group": "Pm-3m", "share_of_atoms": 0.056, "formation_energy_eV_per_atom": -2.285, "structure_is_from": "the Materials Project"}], "energy_above_that_mixture_meV_per_atom": 84}, "notes_on_the_results": {"notes": ["Another state ties with parallel spins, which are shown by convention.", "The lowest orders that were compared lie within 1 meV per magnetic atom of each other, so in this method the crystal would order only below about 10 K, if at all, unless other pairs of spins couple more strongly.", "The magnetic order is undecided, since the lowest states are too close to rank with confidence.", "The gap depends on the order: in r²SCAN+U+rVV10 and on the same k-points, another state, with opposed spins and no net moment, has a gap that is 0.06 eV wider.", "Occupations of the d shells' natural orbitals, out of 1 for each spin, with U = 1 eV on Cr: Cr, majority 0.98, 0.97, 0.47, 0.38, 0.32 and minority 0.36, 0.31, 0.18, 0.14, 0.13.", "The electrons with a U may settle in several states, and this is the lowest that a search found in this cell.", "The band gap is indirect, from the zone-boundary point k = (1, 0, 0) to Γ. Both edges of the gap belong to the majority spin. The least direct gap within one spin lies at Γ. Here k is in the reciprocal axes of the conventional cell."]}, "run_times": {"relaxation_and_ground_state": ["The learned potential PET-OMat, first guess at the structure, which DFT may not use (9 atoms): 6 s on 4 vCPUs (Intel Xeon).", "r²SCAN+U+rVV10 single point, 8 runs (9 atoms): from 9 s (60 k-points, light settings) to 21 s (64 k-points, spin-polarised, light settings) on 4 vCPUs (Intel Xeon), summing to 2.2 min.", "r²SCAN+U+rVV10 single point, 9 runs (spin-polarised): from 6 s (18 atoms, 30 k-points, light settings) to 26 s (18 atoms, 126 k-points) on 16 vCPUs (Intel Xeon), summing to 2.3 min.", "r²SCAN+U+rVV10 search for the lowest filling of the orbitals, 2 runs (9 atoms, spin-polarised, light settings): 28 s (18 k-points) and 1.7 min (12 k-points) on 4 vCPUs (Intel Xeon).", "r²SCAN+U+rVV10 relaxation (9 atoms, 72 k-points, spin-polarised, 6 steps): 27 s on 16 vCPUs (Intel Xeon).", "r²SCAN+U+rVV10 single point with band energies, 2 runs (9 atoms, 252 k-points, spin-polarised): 14 s (bands at 150 k-points) and 17 s (bands at 10 k-points) on 16 vCPUs (Intel Xeon).", "Together these used 71 vCPU-minutes."]}}